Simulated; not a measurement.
{"what": "Modifying a surface, as before an etch: H replaced by Br, on 4H-SiC(0001), with one H on each top Si atom", "coverage": "1 exchange in the cell, which is 1.0 per nm², or 1/12 for each (1×1) cell of the unreconstructed face", "series": "The coverage changes, through 1, 3, 6, 9 and 12 in the cell.", "method": "Plane-wave PAW DFT in our DFT code, with a smooth cutoff centred on 570 eV, a Γ-centred 3×3 mesh, a dipole correction, and Gaussian smearing of 0.02 eV, extrapolated to zero. Slabs and gases were relaxed in r²SCAN+rVV10. RPBE, rev-vdW-DF2 and HSE06 are single points on the r²SCAN+rVV10 structures and lattice, and of those only rev-vdW-DF2 has dispersion. The cell keeps the untreated lattice, so a modified layer can be strained. Energies have no zero-point, thermal or spin–orbit terms, and none is a barrier. Each slab's energy had a search for lower electronic states, spin-polarised ones included (a lighter one in HSE06). Each gas is the lowest of a few shapes, in each functional's own lowest spin, which needn't be the measured ground state.", "starting_surface": "C₄₈H₂₄Si₄₈, over 98.3 Å². The slab was cut from the bulk crystal, with 4 bilayers and an H-capped back. The lowest bilayer and its H are held. It ends on a hexagonally stacked bilayer, which is one of this polytype's two sorts of terrace.", "search": "Basin hopping with short anneals, on the learned potentials PET-MAD-XS and PET-MAD-S (1.6), which have no spin, tried 6,018 structures, with the added atoms on the surface, in its bonds and beneath it. The lowest structures with other added elements were also tried here, first on a learned potential. The surface's own atoms could move, but none was added or lost beyond the exchange, which fixes only the net composition. A structure didn't count if a molecule had come off (but for a hydride that hydrogen bonds hold), if two like added atoms had bonded, if one lay among the held atoms, or if it stood over 6 Å above the starting top. DFT calculated 1 of them and relaxed 1, with PET-MAD-S choosing the optimiser's steps. The lowest in this cell needn't be the real surface's form, nor one that it can reach.", "known_errors": "This kind's check against measurements passed for structures, and missed for energies and levels. In r²SCAN+rVV10, 25 bond lengths of adatoms on metals, Si and Ge were off by a mean 1.3% (0.03 Å), and the commonest site was right in all 30 layers, though for I on Ni(100) the lowest structure was a rebuilt one, and not the measured overlayer. It overbound H, O, Cl and I on metals by a mean 12% of the bond to the free atom (0.41 eV in 14 cases, against a mark of 8%), and by 28% in the four with a halogen. On those 14, rev-vdW-DF2 erred by 12% and RPBE by 5%. They take the lowest calculated coverage, which can be below the measured one. In r²SCAN+rVV10, eight changes of a work function, ionisation energy or electron affinity were off by a mean 38% (0.51 eV, against a mark of 25%), and 11 of 12 measured signs were right. The largest error was 87% (2.6 eV), for O on diamond, where the search found a rebuilt layer that the real surface needn't have. No binding energy was checked on a semiconductor. Against nine measured enthalpies of reactions among main-group gases, the bare electronic energies were off by a mean 2% (0.16 eV) in r²SCAN+rVV10, 8% in RPBE, 5% in rev-vdW-DF2 and 2% in HSE06. Against four of tungsten's fluorides, which also lack spin–orbit coupling, r²SCAN+rVV10 overbound by a mean 7% (0.9 eV). Removal energies haven't been checked against measurements, and aren't etch rates. They can jump by several eV between coverages, with how well the hole heals. Of about 1,600 whose remaining atoms another calculation also reached, a fifth were over 10% lower with the rest in its lowest known form. RPBE's removal energies can be far below the others'. In one test each on Si, TiN and HfO₂, relaxing the slabs in RPBE at its own volume raised them by 1, 5 and 19% (up to 0.65 eV), which closed under a fifth of that difference. A second search, twice as hard and from another seed, ended over 0.05 eV a cell above or below the first in 3 of 78 plain overlayers, and in 33 of 76 rebuilt layers. Those 33 differed by a median 3% of the mean reaction energy (0.04 eV), and four by over 10%. On the same structures and one k-point, VASP differed from our DFT code by a mean 0.7% in both 173 reaction energies (0.01 eV) and 100 removal energies (0.03 eV).", "lowest_structure_in_r²SCAN+rVV10": "The added atoms lie on the surface, and break none of its back bonds.", "reaction_energies_eV (negative is downhill)": [{"reaction": "H(surface) + HBr(g) → Br(surface) + H₂(g)", "mean_from_the_starting_surface": {"r²SCAN+rVV10": -0.96, "RPBE": -0.56, "rev-vdW-DF2": -0.92, "HSE06": -0.69}, "methods_on_its_sign": "they agree"}, {"reaction": "H(surface) + 1/2 Br₂(g) → Br(surface) + 1/2 H₂(g)", "mean_from_the_starting_surface": {"r²SCAN+rVV10": -1.48, "RPBE": -1.04, "rev-vdW-DF2": -1.36, "HSE06": -1.24}, "methods_on_its_sign": "they agree"}], "taking_off_an_atom": {"about": "The energy to take one atom of the surface into the gas, alone or with ligands from within 5 Å. PET-MAD-S ranked up to 12 unlike atoms that have enough within that reach, mostly with only their own and the nearest others, and DFT relaxed what the easiest of those left behind. That had no further search, so each value is an upper bound on its reaction's energy in this cell. A lone atom was taken from a modified site. Bonds and moves are net changes, since a like atom can drop into the hole. Only these products were tried.", "from_this_surface": [{"leaves_as": "SiBr(g)", "its_unpaired_electrons_in_r²SCAN+rVV10": 1, "energy_eV": {"r²SCAN+rVV10": 8.39, "RPBE": 6.98, "rev-vdW-DF2": 8.01, "HSE06": 8.01}, "methods_on_the_sign": "they agree", "bonds_cut": {"C–Si": 3, "Si–H": 1, "Si–Br": 1}, "net_bonds_gained_by_the_rest": {"C–H": 1}, "its_ligands": "It had none of its 1 ligand, and took 1 from other atoms.", "atoms_tried": 2, "largest_move_of_the_rest_Å": 1.91}], "from_the_starting_surface": [{"leaves_as": "SiH(g)", "its_unpaired_electrons_in_r²SCAN+rVV10": 1, "energy_eV": {"r²SCAN+rVV10": 8.94, "RPBE": 7.86, "rev-vdW-DF2": 8.6, "HSE06": 8.72}, "methods_on_the_sign": "they agree", "bonds_cut": {"C–Si": 3, "Si–H": 2}, "net_bonds_gained_by_the_rest": {"C–H": 1}, "its_ligands": "It had 1 of its 1 ligand, but by the net change it left 1 of those behind, and took 1 from other atoms.", "atoms_tried": 1, "largest_move_of_the_rest_Å": 1.93}]}, "the_modified_layer": {"about": "All in r²SCAN+rVV10, as means over each group. For the surface's own atoms, two numbers are the values before and after the modification. Bonds are judged by distance. A back bond joins two of the starting surface's atoms, other than H and terminal groups, and counts as broken once it's 25% longer or another atom has gone into it. ICOHP (more negative for a stronger covalent bond, and not a bond energy) and the bond order ICOBI come from our DFT code's own, still provisional projection, and compare only between bonds of the same elements. Bader's charges are left out where their basins are in doubt. Löwdin's depend on the projection, and show only trends.", "added_atoms": [{"atoms": "1 Br, bonded to 1 Si", "height_over_those_Å": 2.25, "Bader_charge_e": -0.71, "Löwdin_charge_e": -0.2, "Br–Si": {"length_Å": 2.246, "ICOHP_eV": -6.39, "ICOBI": 0.86}}], "lowest_and_highest_added_atom_over_the_starting_top_Å": [0.74, 0.74], "mean_distance_to_the_nearest_like_added_atom_Å": {"Br": 10.65}, "the_surface's_atoms": [{"atoms": "1 Si, bonded to 1 Br of the added atoms", "rise_Å": -0.02, "Bader_charge_e": [2.87, 2.85], "change_of_Löwdin_charge_e": 0.09, "back_bonds_an_atom": {"before": 3.0, "kept": 3.0}, "kept_back_bonds": {"to": "C", "length_Å": [1.879, 1.87], "ICOHP_eV": [-7.02, -7.2], "ICOBI": [0.842, 0.835]}}], "broken_back_bonds_in_the_cell": 0}, "levels_eV": {"about": "The edges are the highest filled and lowest empty levels on the mesh, from the vacuum over the top face. The whole slab's are often states of its untreated back, so the upper half's take only levels with a third or more of their weight above about the starting slab's middle, and can jump by 1 eV or more as a level crosses that share. They are a thin slab's, which may be surface states, and aren't the bulk's ionisation energy or electron affinity.", "edges": {"r²SCAN+rVV10": {"before": {"whole_slab": [-6.13, -3.29], "upper_half": [-6.39, -3.29]}, "after": {"whole_slab": [-6.28, -3.45], "upper_half": [-6.53, -3.46]}}, "HSE06": {"before": {"whole_slab": [-6.5, -3.08], "upper_half": [-6.76, -3.08]}, "after": {"whole_slab": [-6.66, -3.26], "upper_half": [-6.92, -3.26]}}}, "rise_of_the_vacuum_level_over_the_held_atoms'_potential": {"r²SCAN+rVV10": 0.15, "RPBE": 0.13, "rev-vdW-DF2": 0.13, "HSE06": 0.16}}, "other_structures": {"others_that_r²SCAN+rVV10_relaxed_to_within_0.01_to_0.2_eV_a_cell": 0}, "structure": {"about": "Relaxed in r²SCAN+rVV10, in Cartesian Å, and without its 78 deepest atoms.", "cell": [[10.652, 0.0, 0.0], [-5.326, 9.225, 0.0], [0.0, 0.0, 30.0]], "added": ["Br 0.00 6.15 13.50"], "others": ["H 7.95 4.58 12.76", "H -2.70 7.71 12.76", "H 0.00 3.03 12.76", "H 2.70 4.59 12.76", "H 5.32 0.04 12.76", "H 2.71 7.70 12.76", "H 7.99 1.54 12.76", "H 2.67 1.53 12.76", "H 5.32 6.15 12.76", "H 5.33 9.22 12.76", "H 5.33 3.07 12.76", "Si 7.98 4.61 11.28", "Si -2.67 7.69 11.28", "Si 0.00 3.06 11.28", "Si 2.67 4.61 11.28", "Si 2.67 7.69 11.28", "Si 5.33 0.01 11.28", "Si 2.66 1.54 11.27", "Si 5.33 6.15 11.27", "Si 7.99 1.54 11.27", "Si 5.33 9.22 11.27", "Si 5.33 3.07 11.27", "Si 0.00 6.15 11.25", "C -0.89 4.61 10.67", "C -0.89 7.69 10.67", "C 1.78 6.15 10.67", "C 1.78 9.22 10.66", "C 1.78 3.07 10.66", "C -3.55 6.15 10.66", "C 1.77 0.00 10.65", "C 4.44 1.54 10.65", "C 4.44 4.61 10.65", "C 4.44 7.69 10.65", "C 7.10 3.07 10.65", "C 9.76 1.53 10.65", "Si -0.89 4.61 8.77", "Si -0.89 7.69 8.77", "Si 1.78 6.15 8.77", "Si 1.78 3.07 8.76", "Si 1.78 9.22 8.76", "Si -3.55 6.15 8.76"]}, "beyond_DFT": {"method": "The RPA is exact exchange and the random-phase approximation's correlation on PBEsol's orbitals, in our DFT code, as single points without spin on the r²SCAN+rVV10 structures, and rSE adds renormalised single excitations. The slabs have one shifted k-point, or 2×2 where that needed a large correction, and 10 Å or more of vacuum, and the response a cutoff of 200 eV, with our DFT code's own corrections for the mesh and that cutoff. A 2×2 mesh moved three such energies by at most 2%, and six with large corrections by 1 to 22% (about 0.02 eV at most). 400 eV moved three on Si(100) by about 1%. These values haven't been checked against measurements.", "k_mesh": "1×1", "reaction": "H(surface) + HBr(g) → Br(surface) + H₂(g)", "mean_from_the_starting_surface_eV": {"RPA": -0.93, "RPA+rSE": -1.0}}, "run_times": ["r²SCAN+rVV10 relaxation of the starting surface in our DFT code, with other functionals' single points (120 atoms): 1,669 s on 16 vCPUs (Intel Xeon).", "r²SCAN+rVV10 relaxations of a gas in our DFT code, with other functionals' single points, 5 runs (2 atoms): 29 to 682 s each on 8 vCPUs (AMD EPYC).", "r²SCAN+rVV10 relaxations with the treatment undone, in our DFT code (120 atoms): 204 s on 16 vCPUs (AMD EPYC).", "r²SCAN+rVV10 relaxations of the surfaces that products leave behind, in our DFT code, with other functionals' single points, 4 runs (118 atoms): 731 to 2,270 s each on 16 vCPUs (AMD EPYC, Intel Xeon).", "HSE06 single points in our DFT code, from r²SCAN+rVV10's states, 2 runs (118 to 120 atoms): 971 to 1,717 s each on 32 vCPUs (AMD EPYC, Intel Xeon).", "HSE06 single points in our DFT code, from r²SCAN+rVV10's states, 2 runs (118 atoms): 36 to 40 s each on one H100.", "basin hopping on the learned potentials PET-MAD-XS and PET-MAD-S (1.6), 2 runs (120 atoms): 1,468 to 1,887 s each on 16 vCPUs (AMD EPYC).", "r²SCAN+rVV10 relaxations of a coverage's candidates in our DFT code, with other functionals' single points (120 atoms): 1,391 s on 16 vCPUs (Intel Xeon).", "relaxations with a learned potential, and not DFT (120 atoms): 1 s on one shared H100.", "the RPA on PBEsol's orbitals, in our DFT code, 3 runs (2 to 120 atoms): 11 to 33 s each on one H100.", "the RPA on PBEsol's orbitals, in our DFT code (2 atoms): 13 s on one H200."]}